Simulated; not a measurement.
{"series": "Au on Ga's site in GaAs, at each charge, as a scatterer of heat", "what_changes": "the charge", "about": "These values are gathered from the members' own records, and the series may have further members that aren't given here. A pair of members is compared in the methods that have both. The methods disagree on it if two put it in opposite orders, each by more than any stated margin, and it's otherwise too close to tell if one is within that margin. Signs are counted likewise. A percentage is null where the mean size is within the margin. Agreement between methods doesn't show that they're right.", "quantities": [{"quantity": "the thermal resistivity that 1e20 defects per cm³ add at 300 K, in m K/kW", "methods_and_checks": ["Each value is from VASP's force constants in that method, our T-matrix for one defect, and phono3py's Boltzmann equation, with our own sum over the three lowest branches. HSE06 and PBEsol take part of their force constants from r²SCAN, so the three aren't independent. Scattering by free carriers is left out, and for dopants that give them the measured added resistivity is typically four times r²SCAN's. For other impurities r²SCAN's is typically off by a factor of 1.6, either way. Both missed our pass mark of 1.5. Defects nearly always lower the conductivity, so the tally of signs says little here."], "members": [{"member": "a charge of 0", "note": "It's rough in r²SCAN and PBEsol, for a reason that its own record gives.", "r²SCAN": 33.2, "PBEsol": 32.2}, {"member": "a charge of −2", "r²SCAN": 21.9, "HSE06": 20.9, "PBEsol": 22.8}], "agreement": {"all methods": {"on_each_member's_sign": {"agree": 2, "disagree": 0}, "on_each_pair's_order": {"agree": 1, "disagree": 0}}, "PBEsol against r²SCAN": {"on_each_member's_sign": {"agree": 2, "disagree": 0}, "on_each_pair's_order": {"agree": 1, "disagree": 0}, "mean_difference": -0.05, "mean_absolute_difference_as_percent_of_the_mean_size": 3.4, "mean_absolute_difference_in_changes_between_members_as_percent_of_their_mean_size": 16.8}}}, {"quantity": "the fall in the conductivity, as a mean over directions, at 300 K with 1e20 defects per cm³, in per cent", "methods_and_checks": ["Each value is from VASP's force constants in that method, our T-matrix for one defect, and phono3py's Boltzmann equation, with our own sum over the three lowest branches. HSE06 and PBEsol take part of their force constants from r²SCAN, so the three aren't independent. Scattering by free carriers is left out, and for dopants that give them the measured added resistivity is typically four times r²SCAN's. For other impurities r²SCAN's is typically off by a factor of 1.6, either way. Both missed our pass mark of 1.5. Defects nearly always lower the conductivity, so the tally of signs says little here."], "members": [{"member": "a charge of 0", "note": "It's rough in r²SCAN and PBEsol, for a reason that its own record gives.", "r²SCAN": 58.9, "PBEsol": 54.3}, {"member": "a charge of −2", "r²SCAN": 48.6, "HSE06": 49.5, "PBEsol": 45.7}], "agreement": {"margin": 1.0, "all methods": {"on_each_member's_sign": {"agree": 2, "disagree": 0}, "on_each_pair's_order": {"agree": 1, "disagree": 0}}, "PBEsol against r²SCAN": {"on_each_member's_sign": {"agree": 2, "disagree": 0}, "on_each_pair's_order": {"agree": 1, "disagree": 0}, "mean_difference": -3.75, "mean_absolute_difference_as_percent_of_the_mean_size": 7.0, "mean_absolute_difference_in_changes_between_members_as_percent_of_their_mean_size": 16.5}}}, {"quantity": "the guest's mean stiffness against being moved alone, as a change in per cent from that of the atom that it replaces", "methods_and_checks": ["Each value is from VASP's force constants in that method, our T-matrix for one defect, and phono3py's Boltzmann equation, with our own sum over the three lowest branches. HSE06 and PBEsol take part of their force constants from r²SCAN, so the three aren't independent. Scattering by free carriers is left out, and for dopants that give them the measured added resistivity is typically four times r²SCAN's. For other impurities r²SCAN's is typically off by a factor of 1.6, either way. Both missed our pass mark of 1.5."], "members": [{"member": "a charge of 0", "note": "It's rough in r²SCAN and PBEsol, for a reason that its own record gives.", "r²SCAN": -33.0, "PBEsol": -24.0}, {"member": "a charge of −2", "r²SCAN": -37.0, "HSE06": -37.0, "PBEsol": -27.0}], "agreement": {"margin": 2.0, "all methods": {"on_each_member's_sign": {"agree": 2, "disagree": 0}, "on_each_pair's_order": {"agree": 1, "disagree": 0}}, "PBEsol against r²SCAN": {"on_each_member's_sign": {"agree": 2, "disagree": 0}, "on_each_pair's_order": {"agree": 1, "disagree": 0}, "mean_difference": 9.5, "mean_absolute_difference_as_percent_of_the_mean_size": 27.1, "mean_absolute_difference_in_changes_between_members_as_percent_of_their_mean_size": 25.0}}}]}